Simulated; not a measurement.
{"material": "TaCo₂ on 4H-SiC(000-1)", "family": "contacts to silicon carbide", "design": {"semiconductor": "4H-SiC", "face": "(000-1)", "contact": "TaCo2"}, "method": "Our DFT code. The contact is strained by up to 7% to fit the semiconductor's face, in up to eight orientations. For each, the learned potential PET-MAD searches where the two crystals end and how their outer atoms lie. Cells are ranked by its interface energy plus its energy for straining 1 nm of the contact. The lowest four, of those within 0.4 J/m² of the lowest, are relaxed in r²SCAN with PAW at 480 eV. Each alternates semiconductor and contact, with no vacuum and two interfaces, which are searched separately. Unless the face is polar, its barrier is the mean of the two. The electrostatic potential in the semiconductor's middle places the bulk's HSE06 band edges against r²SCAN's Fermi level, and the result is the mean over the cells. A cell's k-mesh is shifted to leave out the zone's centre and its other high-symmetry points, so that r²SCAN's narrow gap holds the Fermi level back less. VASP supplied the edges' small steps from the k-mesh to the true extrema, and the valence edge's rise by spin–orbit coupling.", "check_against_measurements": {"summary": "This method failed its comparison with measurements on such contacts. Against 8 published barriers of cleanly laid or reacted contacts on bare 6H-SiC, it was 0.39 eV off (root mean square), and 0.18 eV too high on average. Seven more, on oxygen-covered 3C-SiC, were 0.71 eV too low. Over all 15, the difference between two contacts was 0.51 eV off, which is worse than the 0.41 eV of predicting none, and had the right sign in only 12 of 23 pairs that differ by 0.2 eV or more. Most compounds, and interface energies, are unchecked. The calculated gaps are 0.11 to 0.14 eV under the measured ones in Hara's thesis (Kyoto University). So these values are this method's, and aren't known to be a real contact's.", "properties": {}}, "no_result": "2 of its 2 cells gave no result, as their electrons didn't reach self-consistency, their distances or energies were impossible, or their runs were lost.", "run_times": ["structure search with the learned potential PET-MAD, 2 runs (206 to 247 atoms): 1,147 to 1,386 s each on 16 vCPUs (AMD EPYC)."]}